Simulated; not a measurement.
{"material": "amorphous Al₀.₆Sc₀.₄O₁.₅ on GaSb", "family": "amorphous insulators on silicon, germanium and other cubic channels", "design": {"channel": "GaSb", "host": "Al", "guest": "Sc", "share": 0.4, "nitrogen": 0}, "what": "one periodic stack of amorphous Al₀.₆Sc₀.₄O₁.₅ and GaSb(001), with two interfaces", "formula": "Al42Ga48Sc28O117Sb40", "method": "A stack is periodic, with two abrupt interfaces on GaSb(001), and has no native oxide, interlayer, hydrogen or fixed charge. Both of the channel's faces end in Ga. The insulator has just enough extra anions to take the electrons of the faces' cut bonds. The insulator was melted and quenched between the faces by the learned potential PET-MAD, with every mass set to 25 u, under restraints that keep the channel whole, its back bonds free of anions, the anions apart and the film unpolarised. Then r²SCAN relaxed it for up to about eight steps at one k-point, with the channel's inner planes held, and lined up the two sides by the potentials at their atoms. The insulator's edges are medians over 6 cells of the glass alone, which PET-MAD quenched and r²SCAN relaxed. They are from PBE0 with 1/ε∞ of exact exchange, in one snapshot of PET-MAD's zero-point and 300 K vibrations. The channel's edges are HSE06's at r²SCAN's lattice, with the valence edge raised as spin–orbit coupling raises r²SCAN's. The code is our DFT code, but for the channel's lattice and spin–orbit shift and the glass's ε∞, which are VASP's.", "check_against_measurements": {"summary": "This method failed its check, against internal photoemission from one group on 12 channels and photoemission from seven groups on silicon. Between channels, a change in the insulator's conduction edge over the channel's valence edge was 0.68 eV off (root mean square), where 0.5 was allowed and predicting no change gives 0.70. A change of insulator was 0.69 eV off for electrons, against 0.64, and 0.87 for holes, against 0.92. Without silica, both were about twice as far off as predicting no change. Against internal photoemission, the conduction edges of insulators other than silica lay 0.5 eV too low on silicon, on average, and 0.5 eV too high on germanium. Barriers for holes were 0.7 eV too high on average, and Al₂O₃'s and HfO₂'s on silicon 0.9 to 2.3 eV too high. Nine of the alloy channels weren't compared, SiGe among them. The channel's gap, which the barrier for electrons subtracts, is unchecked, as are the density, the permittivity and the bonds.", "properties": {}}, "caveats": ["The potential feels no long-range field, and it sets where the ions near the interface end up, and so the interface's dipole. Melting eight pairs again in r²SCAN moved their mean barriers by up to 0.7 eV, and the standard errors leave that out.", "A stack has a gap if r²SCAN gives it over 0.3 eV at its one k-point. The others are averaged in, and the mean is unsound if they are the majority.", "By our own rule, a cell is partly crystallised if its cations' strongest Bragg peak is over half a perfect crystal's. Glassy ones have 0.15 to 0.4 of it, and some lie between.", "The hybrid's gaps of these glasses can miss those of real films by about 2 eV either way. Silica's is 9.9 eV against a measured 8.9 (Afanas'ev and Stesmans, 2000)."], "against_photoemission": "This very pair wasn't compared. In the check's Al₂O₃ on GaSb, the insulator's conduction edge over the channel's valence edge is within 0.1 eV of one group's measured value, and the barrier for holes is 1.14 eV above what follows from that group's gap of the insulator. This design may miss by another amount.", "this_stack": {"electron_barrier_ev": 2.799, "hole_barrier_ev": 3.199, "r2scan_gap_at_one_k_point_ev": 1.12}, "mean_of_all_stacks": {"electron_barrier_ev": 2.266, "hole_barrier_ev": 3.733, "percent_with_a_gap": 100.0}, "partly_crystallised": false, "strongest_bragg_peak_of_the_cations": 0.203, "mean_atom_of_the_channel_faces": {"bonds_to_insulator_anions": 1.938, "bonds_to_insulator_cations": 0.375, "bonds_along_the_face": 0.0, "share_with_under_four_bonds": 0.125}, "largest_force_left_ev_angstrom": 0.129, "quench_ps": 14.1, "structure_from_learned_potential": {"lattice_angstrom": [[12.272, 0.0, 0.0], [0.0, 12.272, 0.0], [0.0, 0.0, 32.897]], "sites_fractional": [["Ga", 0.0213, 0.0355, 0.4456], ["Ga", 0.1922, 0.2352, 0.4713], ["Ga", 0.0305, 0.5137, 0.4653], ["Ga", 0.2183, 0.7272, 0.4702], ["Ga", 0.539, 0.0522, 0.4671], ["Ga", 0.7288, 0.2522, 0.4629], ["Ga", 0.5442, 0.524, 0.4774], ["Ga", 0.7275, 0.7516, 0.467], ["Sb", 0.1233, 0.3755, 0.416], ["Sb", 0.3672, 0.1379, 0.4271], ["Sb", 0.1304, 0.871, 0.4182], ["Sb", 0.3774, 0.6225, 0.4283], ["Sb", 0.6189, 0.3888, 0.4194], ["Sb", 0.8601, 0.1356, 0.4142], ["Sb", 0.62, 0.8876, 0.4197], ["Sb", 0.8749, 0.629, 0.4244], ["Ga", 0.9982, 0.252, 0.3705], ["Ga", 0.2591, 0.0057, 0.3748], ["Ga", 0.996, 0.748, 0.3737], ["Ga", 0.2583, 0.5041, 0.3744], ["Ga", 0.4925, 0.2522, 0.3752], ["Ga", 0.7475, 0.9957, 0.3708], ["Ga", 0.4963, 0.7497, 0.376], ["Ga", 0.7551, 0.5058, 0.3742], ["Sb", 0.125, 0.125, 0.3264], ["Sb", 0.375, 0.375, 0.3264], ["Sb", 0.125, 0.625, 0.3264], ["Sb", 0.375, 0.875, 0.3264], ["Sb", 0.625, 0.125, 0.3264], ["Sb", 0.875, 0.375, 0.3264], ["Sb", 0.625, 0.625, 0.3264], ["Sb", 0.875, 0.875, 0.3264], ["Ga", 0.0, 0.0, 0.2798], ["Ga", 0.25, 0.25, 0.2798], ["Ga", 0.0, 0.5, 0.2798], ["Ga", 0.25, 0.75, 0.2798], ["Ga", 0.5, 0.0, 0.2798], ["Ga", 0.75, 0.25, 0.2798], ["Ga", 0.5, 0.5, 0.2798], ["Ga", 0.75, 0.75, 0.2798], ["Sb", 0.125, 0.375, 0.2332], ["Sb", 0.375, 0.125, 0.2332], ["Sb", 0.125, 0.875, 0.2332], ["Sb", 0.375, 0.625, 0.2332], ["Sb", 0.625, 0.375, 0.2332], ["Sb", 0.875, 0.125, 0.2332], ["Sb", 0.625, 0.875, 0.2332], ["Sb", 0.875, 0.625, 0.2332], ["Ga", 0.0, 0.25, 0.1865], ["Ga", 0.25, 0.0, 0.1865], ["Ga", 0.0, 0.75, 0.1865], ["Ga", 0.25, 0.5, 0.1865], ["Ga", 0.5, 0.25, 0.1865], ["Ga", 0.75, 0.0, 0.1865], ["Ga", 0.5, 0.75, 0.1865], ["Ga", 0.75, 0.5, 0.1865], ["Sb", 0.125, 0.125, 0.1399], ["Sb", 0.375, 0.375, 0.1399], ["Sb", 0.125, 0.625, 0.1399], ["Sb", 0.375, 0.875, 0.1399], ["Sb", 0.625, 0.125, 0.1399], ["Sb", 0.875, 0.375, 0.1399], ["Sb", 0.625, 0.625, 0.1399], ["Sb", 0.875, 0.875, 0.1399], ["Ga", 0.0026, 0.9991, 0.0922], ["Ga", 0.2566, 0.2443, 0.0912], ["Ga", 0.002, 0.5004, 0.0933], ["Ga", 0.2488, 0.7556, 0.0919], ["Ga", 0.4975, 0.0052, 0.09], ["Ga", 0.7528, 0.245, 0.0916], ["Ga", 0.5047, 0.4933, 0.0959], ["Ga", 0.7576, 0.7476, 0.0917], ["Sb", 0.1323, 0.3789, 0.0479], ["Sb", 0.3748, 0.1268, 0.0382], ["Sb", 0.1265, 0.8801, 0.0412], ["Sb", 0.3884, 0.6304, 0.05], ["Sb", 0.6027, 0.3515, 0.0492], ["Sb", 0.8952, 0.1321, 0.0425], ["Sb", 0.6508, 0.8959, 0.045], ["Sb", 0.8875, 0.6241, 0.0446], ["Ga", 0.025, 0.2611, 0.9929], ["Ga", 0.2093, 0.0385, 0.9911], ["Ga", 0.0063, 0.7588, 0.9915], ["Ga", 0.2827, 0.4861, 0.0071], ["Ga", 0.4663, 0.2704, 0.982], ["Ga", 0.821, 0.9735, 0.9954], ["Ga", 0.5589, 0.7246, 0.0169], ["Ga", 0.7199, 0.5016, 0.0186], ["O", 0.0717, 0.6089, 0.5958], ["Al", 0.2699, 0.9497, 0.7421], ["O", 0.2338, 0.0045, 0.9375], ["Al", 0.4217, 0.4617, 0.8401], ["O", 0.3283, 0.5876, 0.554], ["Sc", 0.6583, 0.7089, 0.7213], ["O", 0.007, 0.4504, 0.5156], ["Al", 0.6586, 0.9868, 0.7756], ["O", 0.725, 0.4576, 0.9646], ["O", 0.1029, 0.0314, 0.5576], ["Sc", 0.8467, 0.6994, 0.817], ["Sc", 0.7179, 0.5649, 0.6372], ["O", 0.3862, 0.1964, 0.9392], ["Al", 0.203, 0.2023, 0.7519], ["Al", 0.3954, 0.6332, 0.7003], ["O", 0.2931, 0.1664, 0.614], ["Sc", 0.1056, 0.3294, 0.679], ["Sc", 0.6009, 0.4121, 0.8965], ["Al", 0.2458, 0.3812, 0.7969], ["O", 0.5057, 0.0473, 0.6761], ["O", 0.1097, 0.6311, 0.4882], ["Sc", 0.3808, 0.0376, 0.6302], ["O", 0.0136, 0.2426, 0.5537], ["Sc", 0.5905, 0.4034, 0.6971], ["O", 0.29, 0.6955, 0.8991], ["O", 0.9816, 0.4111, 0.5903], ["O", 0.0027, 0.3267, 0.8621], ["O", 0.7802, 0.7286, 0.6762], ["Al", 0.3589, 0.372, 0.704], ["O", 0.4083, 0.3684, 0.5885], ["O", 0.6856, 0.7004, 0.8406], ["O", 0.1707, 0.2417, 0.8014], ["Al", 0.8595, 0.3053, 0.8553], ["Sc", 0.2338, 0.1757, 0.9194], ["O", 0.8605, 0.5926, 0.5427], ["O", 0.7026, 0.705, 0.6042], ["Al", 0.5588, 0.4011, 0.5757], ["O", 0.8173, 0.979, 0.6725], ["Al", 0.8403, 0.049, 0.8216], ["Al", 0.2789, 0.3092, 0.6132], ["Sc", 0.1471, 0.626, 0.7067], ["O", 0.8591, 0.5634, 0.9281], ["Al", 0.7203, 0.6069, 0.9443], ["Al", 0.8499, 0.308, 0.6995], ["O", 0.2918, 0.0979, 0.7384], ["Sc", 0.0544, 0.1747, 0.8381], ["O", 0.7039, 0.1, 0.8167], ["O", 0.9544, 0.5856, 0.8337], ["Al", 0.9996, 0.5138, 0.6274], ["O", 0.559, 0.492, 0.8337], ["O", 0.1966, 0.9065, 0.7832], ["O", 0.8756, 0.1614, 0.8607], ["O", 0.2681, 0.7998, 0.5155], ["Sc", 0.2682, 0.8228, 0.6469], ["Al", 0.8009, 0.9224, 0.5489], ["Al", 0.1125, 0.4155, 0.8714], ["O", 0.4658, 0.2785, 0.7039], ["O", 0.5667, 0.6709, 0.7712], ["O", 0.3296, 0.5181, 0.8047], ["O", 0.9533, 0.1167, 0.6147], ["Al", 0.5128, 0.8911, 0.6895], ["O", 0.4217, 0.4518, 0.8937], ["O", 0.0306, 0.7389, 0.693], ["O", 0.0745, 0.1308, 0.4845], ["O", 0.0843, 0.1891, 0.7222], ["Sc", 0.3384, 0.4299, 0.5397], ["Sc", 0.4908, 0.9722, 0.8651], ["O", 0.1167, 0.8678, 0.8654], ["Al", 0.7471, 0.8173, 0.6361], ["Al", 0.7755, 0.4264, 0.7709], ["O", 0.2522, 0.75, 0.5912], ["Al", 0.1875, 0.6333, 0.9245], ["O", 0.0988, 0.5021, 0.667], ["Al", 0.4382, 0.2229, 0.8315], ["O", 0.7584, 0.5572, 0.7896], ["O", 0.5007, 0.4473, 0.5234], ["O", 0.2945, 0.6554, 0.7395], ["O", 0.6853, 0.4942, 0.5685], ["O", 0.9478, 0.3196, 0.6617], ["O", 0.6138, 0.2671, 0.5723], ["O", 0.1087, 0.544, 0.8932], ["Sc", 0.7115, 0.6521, 0.5479], ["Al", 0.3702, 0.7763, 0.8702], ["Sc", 0.831, 0.8623, 0.9131], ["O", 0.1347, 0.4527, 0.8184], ["Sc", 0.1646, 0.8774, 0.5587], ["O", 0.6366, 0.1024, 0.7416], ["Al", 0.3175, 0.4235, 0.9277], ["Sc", 0.0111, 0.6548, 0.5412], ["Al", 0.6882, 0.2757, 0.6223], ["O", 0.406, 0.8798, 0.6525], ["Sc", 0.8435, 0.4222, 0.5497], ["O", 0.8599, 0.1725, 0.7202], ["O", 0.9763, 0.8123, 0.798], ["O", 0.6405, 0.6361, 0.49], ["O", 0.0705, 0.6997, 0.9456], ["O", 0.4831, 0.7843, 0.5549], ["O", 0.1138, 0.2558, 0.6259], ["Al", 0.2935, 0.6525, 0.7932], ["O", 0.5842, 0.0666, 0.9022], ["O", 0.3369, 0.9162, 0.8702], ["O", 0.2047, 0.4169, 0.5826], ["O", 0.5684, 0.2861, 0.939], ["O", 0.9453, 0.3402, 0.9578], ["O", 0.6847, 0.1252, 0.6257], ["O", 0.0307, 0.8086, 0.5444], ["Al", 0.5025, 0.1865, 0.9049], ["O", 0.4867, 0.0105, 0.5885], ["O", 0.4753, 0.9684, 0.5034], ["O", 0.4991, 0.7335, 0.6986], ["Sc", 0.9706, 0.6356, 0.8947], ["O", 0.4054, 0.1239, 0.8665], ["O", 0.6175, 0.8788, 0.7349], ["O", 0.3827, 0.7422, 0.8173], ["Al", 0.1132, 0.8282, 0.8147], ["O", 0.3564, 0.3355, 0.8268], ["O", 0.1357, 0.1713, 0.9714], ["Al", 0.0658, 0.5736, 0.801], ["O", 0.627, 0.8933, 0.6464], ["O", 0.4872, 0.1883, 0.785], ["O", 0.771, 0.8058, 0.5182], ["O", 0.2394, 0.9572, 0.6117], ["O", 0.7142, 0.7523, 0.927], ["O", 0.9653, 0.0957, 0.7944], ["O", 0.8284, 0.7382, 0.7509], ["O", 0.6519, 0.3673, 0.7525], ["O", 0.6186, 0.5773, 0.9075], ["O", 0.0411, 0.9452, 0.645], ["Al", 0.9591, 0.264, 0.6093], ["O", 0.8906, 0.7586, 0.8742], ["O", 0.2139, 0.3447, 0.9016], ["O", 0.6651, 0.97, 0.561], ["O", 0.8682, 0.0488, 0.5335], ["Sc", 0.2289, 0.5836, 0.6066], ["Sc", 0.4881, 0.8174, 0.7754], ["Al", 0.0903, 0.3673, 0.5494], ["Al", 0.6145, 0.0066, 0.6132], ["Sc", 0.4652, 0.1268, 0.7279], ["O", 0.271, 0.3585, 0.6632], ["Sc", 0.728, 0.1768, 0.5462], ["O", 0.7904, 0.3005, 0.5107], ["O", 0.8384, 0.8917, 0.6006], ["O", 0.4104, 0.9191, 0.7359], ["O", 0.2109, 0.3258, 0.5152], ["Al", 0.5224, 0.9196, 0.5482], ["O", 0.8008, 0.9536, 0.7801], ["O", 0.4343, 0.4939, 0.7026], ["Sc", 0.1309, 0.0852, 0.6141], ["O", 0.6544, 0.6305, 0.994], ["O", 0.664, 0.5535, 0.6943], ["O", 0.7839, 0.0149, 0.9443], ["O", 0.7206, 0.2809, 0.6767], ["O", 0.7938, 0.3266, 0.8091], ["O", 0.2853, 0.6485, 0.6622], ["Al", 0.0027, 0.1104, 0.5345], ["O", 0.7782, 0.3615, 0.894], ["Al", 0.973, 0.1028, 0.7401], ["O", 0.8771, 0.5514, 0.6498], ["Al", 0.6216, 0.7145, 0.8877], ["Al", 0.9089, 0.9901, 0.6324], ["O", 0.1573, 0.0973, 0.8731], ["O", 0.0402, 0.5767, 0.7482], ["O", 0.6114, 0.407, 0.6312], ["O", 0.5089, 0.8004, 0.8844], ["O", 0.648, 0.1426, 0.4891], ["Al", 0.8977, 0.8662, 0.7589], ["O", 0.2577, 0.3429, 0.743], ["O", 0.5546, 0.2725, 0.8599], ["O", 0.8067, 0.9655, 0.866], ["Sc", 0.7264, 0.1014, 0.6887], ["Sc", 0.6472, 0.2325, 0.7897], ["O", 0.9029, 0.8568, 0.9723], ["Al", 0.2056, 0.9603, 0.8861], ["O", 0.2484, 0.5324, 0.9546], ["O", 0.2006, 0.8914, 0.6992], ["Sc", 0.7445, 0.092, 0.895], ["Al", 0.631, 0.5958, 0.8091], ["O", 0.8135, 0.2867, 0.5925], ["O", 0.3709, 0.3879, 0.9773], ["O", 0.8647, 0.4237, 0.7297], ["Sc", 0.8973, 0.6318, 0.7071], ["O", 0.5532, 0.9366, 0.8096], ["Al", 0.059, 0.8824, 0.6919], ["Al", 0.3541, 0.7304, 0.5517], ["O", 0.1591, 0.6843, 0.8084], ["O", 0.9834, 0.956, 0.7289], ["Al", 0.8426, 0.4177, 0.9378]]}, "structure_after_r2scan": {"lattice_angstrom": [[12.272, 0.0, 0.0], [0.0, 12.272, 0.0], [0.0, 0.0, 32.897]], "sites_fractional": [["Ga", 0.0168, 0.0287, 0.4475], ["Ga", 0.1881, 0.2303, 0.4718], ["Ga", 0.0279, 0.5089, 0.4655], ["Ga", 0.2144, 0.724, 0.4705], ["Ga", 0.5351, 0.0477, 0.4676], ["Ga", 0.7271, 0.2468, 0.4625], ["Ga", 0.5381, 0.5203, 0.4777], ["Ga", 0.7238, 0.7469, 0.468], ["Sb", 0.1216, 0.3718, 0.4161], ["Sb", 0.3661, 0.1371, 0.4279], ["Sb", 0.129, 0.8688, 0.4183], ["Sb", 0.3752, 0.6212, 0.4292], ["Sb", 0.6182, 0.387, 0.42], ["Sb", 0.8591, 0.1317, 0.4143], ["Sb", 0.6189, 0.8855, 0.4204], ["Sb", 0.8726, 0.6264, 0.4253], ["Ga", 0.9965, 0.2501, 0.3705], ["Ga", 0.2588, 0.0057, 0.3752], ["Ga", 0.9935, 0.746, 0.374], ["Ga", 0.2579, 0.5025, 0.3749], ["Ga", 0.4919, 0.252, 0.3755], ["Ga", 0.7452, 0.9927, 0.3706], ["Ga", 0.4953, 0.7486, 0.3763], ["Ga", 0.7539, 0.504, 0.3743], ["Sb", 0.125, 0.125, 0.3264], ["Sb", 0.375, 0.375, 0.3264], ["Sb", 0.125, 0.625, 0.3264], ["Sb", 0.375, 0.875, 0.3264], ["Sb", 0.625, 0.125, 0.3264], ["Sb", 0.875, 0.375, 0.3264], ["Sb", 0.625, 0.625, 0.3264], ["Sb", 0.875, 0.875, 0.3264], ["Ga", 0.0, 0.0, 0.2798], ["Ga", 0.25, 0.25, 0.2798], ["Ga", 0.0, 0.5, 0.2798], ["Ga", 0.25, 0.75, 0.2798], ["Ga", 0.5, 0.0, 0.2798], ["Ga", 0.75, 0.25, 0.2798], ["Ga", 0.5, 0.5, 0.2798], ["Ga", 0.75, 0.75, 0.2798], ["Sb", 0.125, 0.375, 0.2332], ["Sb", 0.375, 0.125, 0.2332], ["Sb", 0.125, 0.875, 0.2332], ["Sb", 0.375, 0.625, 0.2332], ["Sb", 0.625, 0.375, 0.2332], ["Sb", 0.875, 0.125, 0.2332], ["Sb", 0.625, 0.875, 0.2332], ["Sb", 0.875, 0.625, 0.2332], ["Ga", 0.0, 0.25, 0.1865], ["Ga", 0.25, 0.0, 0.1865], ["Ga", 0.0, 0.75, 0.1865], ["Ga", 0.25, 0.5, 0.1865], ["Ga", 0.5, 0.25, 0.1865], ["Ga", 0.75, 0.0, 0.1865], ["Ga", 0.5, 0.75, 0.1865], ["Ga", 0.75, 0.5, 0.1865], ["Sb", 0.125, 0.125, 0.1399], ["Sb", 0.375, 0.375, 0.1399], ["Sb", 0.125, 0.625, 0.1399], ["Sb", 0.375, 0.875, 0.1399], ["Sb", 0.625, 0.125, 0.1399], ["Sb", 0.875, 0.375, 0.1399], ["Sb", 0.625, 0.625, 0.1399], ["Sb", 0.875, 0.875, 0.1399], ["Ga", 0.0023, 0.999, 0.0918], ["Ga", 0.2565, 0.2433, 0.0917], ["Ga", 0.0036, 0.499, 0.0937], ["Ga", 0.2489, 0.7557, 0.0919], ["Ga", 0.4981, 0.0041, 0.09], ["Ga", 0.7518, 0.2444, 0.0917], ["Ga", 0.5036, 0.4938, 0.0957], ["Ga", 0.7573, 0.7474, 0.092], ["Sb", 0.1304, 0.3749, 0.0482], ["Sb", 0.3716, 0.1226, 0.0387], ["Sb", 0.1239, 0.8767, 0.0411], ["Sb", 0.3859, 0.6287, 0.0491], ["Sb", 0.5999, 0.3485, 0.0491], ["Sb", 0.8917, 0.1297, 0.0423], ["Sb", 0.6491, 0.893, 0.0443], ["Sb", 0.8859, 0.6211, 0.0451], ["Ga", 0.0231, 0.2561, 0.9934], ["Ga", 0.2056, 0.034, 0.9916], ["Ga", 0.0008, 0.7539, 0.9921], ["Ga", 0.2808, 0.4812, 0.0079], ["Ga", 0.4624, 0.2649, 0.9829], ["Ga", 0.8166, 0.9694, 0.9957], ["Ga", 0.5575, 0.7215, 0.0164], ["Ga", 0.7206, 0.4981, 0.0203], ["O", 0.0676, 0.6016, 0.5963], ["Al", 0.2632, 0.943, 0.7427], ["O", 0.227, 0.9979, 0.938], ["Al", 0.4146, 0.4542, 0.8407], ["O", 0.3234, 0.5811, 0.5554], ["Sc", 0.6529, 0.7015, 0.7216], ["O", 0.006, 0.447, 0.5164], ["Al", 0.6517, 0.9795, 0.7766], ["O", 0.7232, 0.4519, 0.9667], ["O", 0.0987, 0.0246, 0.558], ["Sc", 0.8402, 0.6923, 0.8183], ["Sc", 0.7123, 0.5563, 0.6376], ["O", 0.3821, 0.1889, 0.9409], ["Al", 0.1953, 0.1946, 0.7524], ["Al", 0.3891, 0.6262, 0.7014], ["O", 0.2876, 0.1595, 0.6148], ["Sc", 0.0995, 0.3218, 0.6793], ["Sc", 0.5945, 0.405, 0.8968], ["Al", 0.2389, 0.3735, 0.7975], ["O", 0.503, 0.0406, 0.677], ["O", 0.107, 0.6266, 0.4878], ["Sc", 0.376, 0.0309, 0.6313], ["O", 0.0087, 0.2371, 0.5539], ["Sc", 0.5845, 0.396, 0.6976], ["O", 0.2853, 0.6904, 0.9008], ["O", 0.9776, 0.4045, 0.5912], ["O", 0.9969, 0.3199, 0.8633], ["O", 0.7734, 0.721, 0.6764], ["Al", 0.3527, 0.3646, 0.7046], ["O", 0.4038, 0.3614, 0.5888], ["O", 0.6789, 0.6924, 0.8421], ["O", 0.1635, 0.2343, 0.802], ["Al", 0.8537, 0.2991, 0.8563], ["Sc", 0.2307, 0.1684, 0.9195], ["O", 0.857, 0.5842, 0.5433], ["O", 0.696, 0.6953, 0.6043], ["Al", 0.5539, 0.394, 0.5756], ["O", 0.8126, 0.9813, 0.6742], ["Al", 0.8339, 0.0413, 0.8221], ["Al", 0.2752, 0.3023, 0.6137], ["Sc", 0.1414, 0.6189, 0.7077], ["O", 0.8544, 0.5569, 0.9285], ["Al", 0.7165, 0.6, 0.9455], ["Al", 0.8442, 0.3036, 0.7006], ["O", 0.2844, 0.0909, 0.7383], ["Sc", 0.0471, 0.1676, 0.8385], ["O", 0.6974, 0.0925, 0.818], ["O", 0.9494, 0.5798, 0.8347], ["Al", 0.9946, 0.5081, 0.6279], ["O", 0.5518, 0.4853, 0.8345], ["O", 0.1905, 0.9005, 0.7843], ["O", 0.8694, 0.155, 0.8611], ["O", 0.2622, 0.7928, 0.5166], ["Sc", 0.2627, 0.8163, 0.648], ["Al", 0.7964, 0.9159, 0.5498], ["Al", 0.107, 0.4084, 0.8724], ["O", 0.4596, 0.271, 0.7048], ["O", 0.5625, 0.6644, 0.772], ["O", 0.3225, 0.5109, 0.8054], ["O", 0.9484, 0.1096, 0.6146], ["Al", 0.5083, 0.8848, 0.6904], ["O", 0.4152, 0.4441, 0.8944], ["O", 0.0242, 0.7308, 0.6942], ["O", 0.0717, 0.1259, 0.4849], ["O", 0.0765, 0.1807, 0.7229], ["Sc", 0.3335, 0.4237, 0.5401], ["Sc", 0.4842, 0.9657, 0.8658], ["O", 0.1101, 0.8607, 0.8661], ["Al", 0.7397, 0.8068, 0.6357], ["Al", 0.7688, 0.4192, 0.7719], ["O", 0.2469, 0.7434, 0.5923], ["Al", 0.1824, 0.627, 0.9256], ["O", 0.0926, 0.4951, 0.6678], ["Al", 0.4299, 0.215, 0.8323], ["O", 0.7521, 0.5491, 0.7913], ["O", 0.4957, 0.4422, 0.5239], ["O", 0.2888, 0.6488, 0.7407], ["O", 0.682, 0.4855, 0.5686], ["O", 0.942, 0.3112, 0.6626], ["O", 0.6099, 0.2607, 0.5721], ["O", 0.1053, 0.5376, 0.8938], ["Sc", 0.7081, 0.6429, 0.5479], ["Al", 0.3647, 0.7698, 0.8711], ["Sc", 0.8245, 0.8566, 0.914], ["O", 0.128, 0.4448, 0.8193], ["Sc", 0.1588, 0.8701, 0.5598], ["O", 0.6294, 0.0962, 0.7433], ["Al", 0.3115, 0.4175, 0.9288], ["Sc", 0.0078, 0.6452, 0.5412], ["Al", 0.6832, 0.2696, 0.6223], ["O", 0.3998, 0.8751, 0.6542], ["Sc", 0.8403, 0.4145, 0.5502], ["O", 0.8517, 0.17, 0.7228], ["O", 0.9698, 0.8047, 0.7988], ["O", 0.6365, 0.6313, 0.4901], ["O", 0.065, 0.6935, 0.9465], ["O", 0.4761, 0.78, 0.5559], ["O", 0.1079, 0.248, 0.6264], ["Al", 0.2872, 0.6456, 0.7943], ["O", 0.5777, 0.0603, 0.9026], ["O", 0.3305, 0.9095, 0.8712], ["O", 0.2007, 0.4097, 0.5834], ["O", 0.5626, 0.2814, 0.9391], ["O", 0.9427, 0.3353, 0.9586], ["O", 0.6782, 0.1201, 0.6266], ["O", 0.0261, 0.7995, 0.5452], ["Al", 0.4964, 0.1804, 0.9056], ["O", 0.4824, 0.0038, 0.5897], ["O", 0.473, 0.964, 0.5041], ["O", 0.4926, 0.7272, 0.6999], ["Sc", 0.9665, 0.6303, 0.8954], ["O", 0.3969, 0.1183, 0.8682], ["O", 0.6109, 0.8727, 0.7356], ["O", 0.3768, 0.735, 0.8183], ["Al", 0.1067, 0.8214, 0.8153], ["O", 0.3492, 0.3281, 0.8276], ["O", 0.1348, 0.1668, 0.9729], ["Al", 0.0601, 0.5662, 0.8019], ["O", 0.622, 0.8852, 0.6467], ["O", 0.4797, 0.1799, 0.7861], ["O", 0.7666, 0.7993, 0.5192], ["O", 0.2337, 0.9505, 0.613], ["O", 0.7077, 0.7453, 0.9283], ["O", 0.9585, 0.0867, 0.795], ["O", 0.8224, 0.7292, 0.7515], ["O", 0.6462, 0.3584, 0.7531], ["O", 0.6131, 0.5695, 0.9093], ["O", 0.0338, 0.9377, 0.646], ["Al", 0.9542, 0.2571, 0.6099], ["O", 0.8837, 0.7516, 0.8755], ["O", 0.2083, 0.3379, 0.903], ["O", 0.6608, 0.9644, 0.5618], ["O", 0.8647, 0.0413, 0.5337], ["Sc", 0.2245, 0.5766, 0.6076], ["Sc", 0.482, 0.8098, 0.7757], ["Al", 0.0866, 0.3612, 0.5501], ["Al", 0.6101, 0.0001, 0.6144], ["Sc", 0.4582, 0.1187, 0.729], ["O", 0.2654, 0.3515, 0.6637], ["Sc", 0.7235, 0.1705, 0.5458], ["O", 0.7874, 0.2942, 0.5109], ["O", 0.8307, 0.8863, 0.6021], ["O", 0.4038, 0.9135, 0.737], ["O", 0.2064, 0.3202, 0.5158], ["Al", 0.5182, 0.9144, 0.5491], ["O", 0.7933, 0.9445, 0.7813], ["O", 0.4276, 0.4869, 0.7034], ["Sc", 0.1256, 0.0784, 0.6149], ["O", 0.6553, 0.6269, 0.9958], ["O", 0.6577, 0.5459, 0.6947], ["O", 0.7794, 0.0111, 0.9446], ["O", 0.7157, 0.2765, 0.6769], ["O", 0.7879, 0.3192, 0.8101], ["O", 0.2795, 0.642, 0.6634], ["Al", 0.9986, 0.1044, 0.5352], ["O", 0.7724, 0.3548, 0.8952], ["Al", 0.9644, 0.0953, 0.7406], ["O", 0.872, 0.5445, 0.6505], ["Al", 0.615, 0.7066, 0.8891], ["Al", 0.9023, 0.985, 0.6336], ["O", 0.1505, 0.0906, 0.8737], ["O", 0.0351, 0.5685, 0.7491], ["O", 0.6052, 0.3998, 0.6313], ["O", 0.5032, 0.7943, 0.8854], ["O", 0.645, 0.1381, 0.4889], ["Al", 0.8906, 0.8579, 0.7597], ["O", 0.2513, 0.3349, 0.7436], ["O", 0.5473, 0.2653, 0.8602], ["O", 0.8012, 0.9588, 0.8667], ["Sc", 0.7184, 0.0994, 0.69], ["Sc", 0.6399, 0.2249, 0.7909], ["O", 0.8985, 0.8529, 0.973], ["Al", 0.1988, 0.9537, 0.8864], ["O", 0.2435, 0.5264, 0.9558], ["O", 0.1936, 0.8832, 0.7002], ["Sc", 0.7379, 0.0858, 0.8949], ["Al", 0.6249, 0.5889, 0.8101], ["O", 0.8091, 0.28, 0.593], ["O", 0.3661, 0.382, 0.9782], ["O", 0.8569, 0.4206, 0.7303], ["Sc", 0.8921, 0.6215, 0.7083], ["O", 0.546, 0.9296, 0.8103], ["Al", 0.0519, 0.8745, 0.6928], ["Al", 0.3481, 0.7238, 0.5527], ["O", 0.1528, 0.6775, 0.8093], ["O", 0.9757, 0.948, 0.7298], ["Al", 0.8384, 0.4117, 0.9387]]}, "definitions": "The barrier for holes is the channel's valence edge less the insulator's, and that for electrons is the insulator's conduction edge less the channel's. By our own rule, the glass's valence edge passes over one filled level for every 20 anions, which in oxides usually puts it 0.2 to 0.7 eV under the highest, and with nitrogen can put it further. Its conduction edge passes over up to as many empty levels that are spread over fewer than ten atoms.", "run_times": ["r²SCAN and HSE06 on the channel's crystal in our DFT code (8 atoms): 64 s on 16 vCPUs (AMD EPYC).", "melt, quench and vibrations of the glass with PET-MAD, 6 runs (120 atoms): 1,468 to 2,858 s each on 4 vCPUs (AMD EPYC, Intel Xeon).", "r²SCAN relaxation of the glass in our DFT code, 6 runs (120 atoms): 139 to 681 s each on 16 vCPUs (AMD EPYC).", "levels of the glass in our DFT code, once with HSE06 and twice with dielectric-dependent PBE0, 6 runs (120 atoms): 236 to 462 s each on 16 vCPUs (AMD EPYC, Intel Xeon).", "melt and quench of the insulator on the channel with PET-MAD, 10 runs (275 atoms): 734 to 2,001 s each on 16 vCPUs (AMD EPYC, Intel Xeon).", "r²SCAN relaxation of the stack in our DFT code, 10 runs (275 atoms): 296 to 465 s each on 16 vCPUs (AMD EPYC, Intel Xeon)."]}